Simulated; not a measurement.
{"formula": "TaP4S6Cl5", "space_group": "P-1", "property": "Bader charges", "method": {"name": "r²SCAN+rVV10, with Bader's analysis of the density", "program": "our DFT code", "known_error": "In our tests on over 100 crystals, our DFT code's and VASP's mean charges of an element differed by 0.01 e in the median, and by about 0.3 e at most, in perchlorates, where our DFT code's match a calculation with all the electrons."}, "notes": ["Sites are numbered by element in the order of the structure's list, and are given only where an element's atoms differ by 0.05 e or more.", "A Bader charge is not an oxidation state: in a salt it's usually smaller, and in an alloy it also counts how the atoms share the space.", "Our own script averages the atoms' charges, and gives any maximum of the density on a bond between two like atoms of a non-metal or metalloid to those atoms.", "The values leave out spin–orbit coupling.", "The remaining notes are on the crystal's structure and ground state.", "In a crystal of molecules, the gap in r²SCAN+rVV10 was typically 35 to 45% narrower than by G₀W₀ in our tests."], "values": {"mean_charges_e": {"Ta": 2.56, "P": 0.94, "S": -0.6, "Cl": -0.55}, "charges_of_unlike_sites_e": {"P1": 0.64, "P2": 0.64, "P3": 0.94, "P4": 1.53, "S1": -0.54, "S2": -0.58, "S3": -0.6, "S4": -0.54, "S5": -0.52, "S6": -0.79, "Cl1": -0.58, "Cl2": -0.54, "Cl3": -0.55, "Cl4": -0.55, "Cl5": -0.51}, "mean_basin_volumes_Å3": {"Ta": 11.1, "P": 17.2, "S": 27.3, "Cl": 29.9}}, "structure": {"cell": {"a": 6.772, "b": 10.998, "c": 11.258, "alpha": 101.06, "beta": 95.65, "gamma": 103.7}, "sites": [["Ta", "2i", 0.0168, 0.2644, 0.1427], ["P", "2i", 0.2278, 0.1653, 0.5449], ["P", "2i", 0.4462, 0.8031, 0.5097], ["P", "2i", 0.4448, 0.8749, 0.2283], ["P", "2i", 0.4659, 0.5765, 0.2834], ["S", "2i", 0.2258, 0.3523, 0.641], ["S", "2i", 0.2489, 0.0604, 0.6823], ["S", "2i", 0.2944, 0.8868, 0.3842], ["S", "2i", 0.315, 0.6035, 0.4355], ["S", "2i", 0.391, 0.6721, 0.1503], ["S", "2i", 0.4189, 0.3916, 0.2072], ["Cl", "2i", 0.0127, 0.6935, 0.6477], ["Cl", "2i", 0.0593, 0.5432, 0.8651], ["Cl", "2i", 0.0827, 0.2402, 0.9421], ["Cl", "2i", 0.1713, 0.1014, 0.1711], ["Cl", "2i", 0.3127, 0.8625, 0.9095]], "relaxed_in": "r²SCAN+rVV10", "starting_structure": "a calculated one from the Materials Project"}, "ground_state": {"method": "r²SCAN+rVV10", "program": "our DFT code", "energy_above_hull_meV_per_atom": 3, "magnetic_order": "none"}, "run_times": {"this_property": ["Our DFT code, r²SCAN+rVV10 single point with Bader charges (32 atoms, 60 k-points): 41 s on 16 vCPUs (AMD EPYC)."]}}